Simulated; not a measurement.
{"formula": "AgIn5Se8", "space_group": "P-42m", "property": "large polarons", "method": {"name": "r²SCAN+rVV10, by Fröhlich's model and Feynman's solution of it, from the band masses, the Born charges and the vibrations at Γ, with the response to a field in r²SCAN", "program": "dft", "known_error": "In our tests on six simple semiconductors and halides, the electrons' coupling lay within 20% of the value that follows from measurements in five (listed by Devreese, arXiv:cond-mat/0004497) and was half of it in CuCl (whose measured phonon we took from memory), and holes, edges of d or f bands and compounds of Pb, Bi or Po weren't tested."}, "notes": ["Spin–orbit coupling is left out. Where an edge is made of the levels of In or Se, other than s levels, it can change that carrier's mass severalfold, and the other values change with the mass.", "Masses are in electron masses, at the polar phonons' energy from each band edge, and α is the Fröhlich coupling. The model leaves out short-range forces, which can trap a carrier whatever its α.", "The remaining notes are on the crystal's structure and ground state.", "A real form can lie above another if it is made at high pressure or temperature. DFT can also misrank two forms, as r²SCAN puts rutile above anatase, and hcp Co above bcc.", "r²SCAN+rVV10 puts Cu's and Ag's filled d levels too high, so such a compound's gap is typically 0.6 to 1.1 eV too narrow, and can close."], "caution": "Some of these results are doubtful; see the notes after them.", "values": {"electron_frohlich_coupling": null, "electron_polaron_binding_meV": null, "electron_polaron_mass_m_e": null, "hole_frohlich_coupling": null, "hole_polaron_binding_meV": null, "hole_polaron_mass_m_e": null, "mean_longitudinal_polar_phonon_meV": null}, "structure": {"cell": {"a": 5.799, "c": 11.761}, "sites": [["Ag", "1a", 0, 0, 0], ["In", "1b", 0.5, 0.5, 0.5], ["In", "4m", 0, 0.5, 0.2453], ["Se", "4n", 0.225, 0.225, 0.3883], ["Se", "4n", 0.2754, 0.2754, 0.8836]], "relaxed_in": "r²SCAN+rVV10", "starting_structure": "a measured one from the Crystallography Open Database"}, "ground_state": {"method": "r²SCAN+rVV10", "program": "dft", "energy_above_hull_meV_per_atom": 6, "magnetic_order": "none"}, "notes_on_the_results": {"notes": ["A polar vibration is so soft that the coupling depends on small errors in the forces. The lowest polar one lies at 33 cm⁻¹, and its kinetic energy is 48% Ag, 40% Se and 13% In. Adding (2.5 meV)² to the square of each vibration's energy changes the coupling by more than our limit of 8%.", "ε∞ is 7.34 and ε₀ is 11.2, and 1/ε∞ − 1/ε₀, as a mean over directions, is 0.0467. The longitudinal polar modes that screen most lie between 6 and 29 meV. One mean stands for them only roughly. Of all this, only ε∞ counts as a value.", "Electrons, at Γ: the conductivity mass is 0.12, and α uses ⟨√m⟩² = 0.12. Summed over the polar modes, α is 0.46, and with a mean phonon of 19 meV the length √(ħ/2mω) is 40.0 Å. The polaron is bound by 8.9 meV, and its mass is 0.13. None of these numbers for the electrons counts as a value, since they rest on that soft vibration.", "Holes, at A: the conductivity mass is 1.5, and α uses ⟨√m⟩² = 2.1, over 2 bands. Summed over the polar modes, α is 1.85, and with a mean phonon of 19 meV the length √(ħ/2mω) is 9.8 Å. The polaron is bound by 36.7 meV, and its mass is 2.3. With the band's anisotropy, the coupling is taken to add to the polaron's mass as α = 2.40 would in a round band. The bands' mixing, which is left out, would make the polaron heavier. By direction and band, the masses run from about 0.35 to 9.5 or more, so one mass stands for them only roughly. Another valley at Γ, 0.10 eV further from the gap, is left out. None of these numbers for the holes counts as a value, since they rest on that soft vibration.", "With so narrow a calculated gap, ε∞ and a light band's mass can be far off, and the polarons' values with them.", "The remaining notes are on the crystal's structure and ground state.", "The crystal lies 6 meV per atom above another structure of this formula, one built by analogy with a form of AgIn₅S₈, in space group F-43m."]}, "run_times": {"this_property": ["r²SCAN+rVV10 finite-difference Γ-point phonons with their ground state (14 atoms, 100 k-points): 3.8 min on 16 vCPUs (AMD EPYC).", "r²SCAN DFPT permittivity and Born charges with their ground state (14 atoms, 100 k-points, 405-point k-mesh for the density and further k-points of its own for the field's response): 3.0 min on 16 vCPUs (AMD EPYC).", "r²SCAN+rVV10 single point with band energies, 2 runs (14 atoms, 64 k-points, bands at 49 k-points): 22 to 23 s each on 16 vCPUs (AMD EPYC).", "r²SCAN+rVV10 single point with band energies, 2 runs (14 atoms, 64 k-points, bands at 3 k-points): 24 to 26 s each on 4 vCPUs (AMD EPYC).", "Together these used 2.1 vCPU-hours."]}}